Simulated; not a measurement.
{"formula": "Ca3Rh4Ga2", "space_group": "C2/m", "property": "optical response and colour of a metal", "method": {"name": "r²SCAN", "program": "dft", "known_error": "In our tests on 21 metals, its reflectance near 633 nm missed the measured one by 4 percentage points in the median, but by 19 to 28 in copper, TiN and AuAl₂, and in an earlier test by 38 in VN."}, "notes": ["The spectrum is that of independent particles, without local fields or spin–orbit coupling. The free electrons' damping isn't calculated, but taken as 0.1 eV. The transitions between bands are smeared by 0.1 eV, and their lifetimes, which would smooth peaks and dips, are left out.", "A reflectance is a flat surface's at normal incidence, and the colour is that of its mirror reflection in daylight. They and ε are means over polarisations. The film is free-standing and has that mean ε, and the sunlight is AM1.5G. The sphere is far smaller than the wavelength, and a value for a range is a mean over photon energy.", "The lowest plasmon is taken as the first energy at which ε₁ rises through zero with an ε₂ under 2, or under 5 if that zero is sharp. The strongest peak of energy loss can lie far higher. Over 8 eV ε₁ often grazes zero, so the plasmon can be many eV wide, and another zero could have counted. Its energy hasn't been tested against measurement."], "values": {"unscreened_plasma_energy_of_free_electrons_eV": 3.26, "least_unscreened_plasma_energy_over_polarisations_eV": 2.23, "polarisation_of_plasmon_and_onset": "in the direction in which the crystal conducts best", "lowest_plasmon_eV": 10.82, "interband_onset_eV": null, "reflectance_percent": {"450 nm": 52, "550 nm": 50, "633 nm": 53, "650 nm": 53}, "permittivity_at_633_nm": {"ε1": -2.0, "ε2": 16}, "interband_ε2": {"0.5 eV": 56, "0.75 eV": 29, "1 eV": 26, "1.25 eV": 23, "1.5 eV": 22, "2 eV": 16, "3 eV": 11, "5 eV": 4.0}, "plasmonic_quality_−ε1/ε2_at_633_nm": 0.12, "colour_CIELAB": {"L*": 77, "a*": 2, "b*": -1, "C*": 2}, "sunlight_absorbed_by_an_opaque_piece_percent": 45, "daylight_through_a_10_nm_film_percent": 30, "width_of_hyperbolic_range_eV": 0.0, "absorption_of_a_small_sphere_in_water_um2_per_um3": {"400 to 700 nm": 16, "700 to 1350 nm": 5.5}, "mean_interband_ε2_from_800_to_2500_nm": 28}, "structure": {"cell": {"a": 10.465, "b": 4.106, "c": 8.576, "beta": 98.79}, "sites": [["Ca", "2a", 0, 0, 0], ["Ca", "4i", 0.3713, 0, 0.6236], ["Rh", "4i", 0.0819, 0, 0.6298], ["Rh", "4i", 0.2609, 0, 0.9131], ["Ga", "4i", 0.3294, 0, 0.2253]], "relaxed_in": "r²SCAN", "starting_structure": "a calculated one from the Alexandria database"}, "ground_state": {"method": "r²SCAN", "program": "dft", "energy_above_hull_meV_per_atom": 79, "magnetic_order": "none"}, "notes_on_the_results": {"notes": ["The free electrons' plasma energy is 3.26 eV (4.2 along b, 3.0 at 48° from a and 2.2 at 40° from c). The plasmon is given for light polarised in the direction in which the crystal conducts best. With the transitions between bands, the lowest plasmon lies at 10.82 eV, where that polarisation's ε₁ rises through zero and ε₂, with the free electrons' part, is 1.2.", "For light polarised in the direction in which the crystal conducts best, the ε₂ of the transitions between bands is already over 1 at 0.3 eV, the lowest energy that is looked at, so no onset is given. A clear window, in which it stays under 1 just above the plasmon, is looked for only where the plasmon lies under 5 eV.", "At 633 nm, by axis, ε is −8.3 + 17i along b, −4.7 + 21i at 24° from c and 7.1 + 11i at 15° from a. Depending on the polarisation, the reflectance runs from 37 to 63%, a contrast of 25 points by the unrounded values.", "The absorption of a small sphere of it in water has no strong, clear peak between 0.5 and 5 eV, but rises to 113 μm² per μm³ by 5 eV. The sphere's plasmon needs ε₁ near −3.5 and a small ε₂.", "From 0.66 eV to 3.80 eV, ε₁ is negative for one polarisation and positive for another, and that is the widest of several such stretches. But to count as hyperbolic it has to be larger in size than ε₂ in both, and no such range is 0.05 eV wide. Within that stretch it comes nearest at 2.12 eV, where ε is −7.7 + 15i along b and 7.0 + 9.9i at 17° from a."]}, "run_times": {"this_property": ["r²SCAN single point with independent-particle optics (9 atoms, 384 k-points, 192-point k-mesh for the optics, 151 bands, k·p interpolation between the k-points): 70 s on 16 vCPUs (AMD EPYC)."]}}